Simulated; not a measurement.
{"formula": "K2AcPuS4", "space_group": "P2/m", "property": "refractive index and optical absorption", "method": {"name": "r²SCAN+rVV10 by independent particles, moved to HSE06's gap, without excitons, local fields, phonons or spin–orbit coupling", "program": "dft", "known_error": "We have no test on magnets, and in our tests on 54 other crystals with direct gaps over 1.2 eV, it missed the refractive index measured below the gap by 3% on average."}, "notes": ["Spin–orbit coupling, which is left out, splits a partly filled f shell, and may change the gap and this spectrum markedly.", "The onsets share the error of HSE06's gap. We have no test on such magnets, and in our tests on four magnetic dioxides of actinides HSE06 missed the measured gap by 0.3 eV on average.", "Coordinates of k are in the reciprocal axes of the conventional cell.", "The remaining notes are on the crystal's structure and ground state.", "A partly filled 5f shell has several states in r²SCAN, and a calculation can end in one that is up to 0.1 eV per atom above the lowest, with another gap and another ranking of the magnetic orders.", "r²SCAN puts the filled 5f levels of plutonium too high and the empty ones too low, so the real gap may be much wider than r²SCAN's.", "With spin–orbit coupling a gap in r²SCAN+rVV10 is usually too narrow, so it needn't be nearer the real one than the gap without.", "r²SCAN+rVV10 can choose the wrong magnetic order, or give one to a crystal that really has none."], "caution": "Some of these results are doubtful; see the notes after them.", "structure": {"cell": {"a": 7.393, "b": 4.292, "c": 7.672, "beta": 108.83}, "sites": [["K", "1a", 0, 0, 0], ["K", "1e", 0.5, 0.5, 0], ["Ac", "1f", 0, 0.5, 0.5], ["Pu", "1g", 0.5, 0, 0.5], ["S", "2m", 0.2521, 0, 0.7158], ["S", "2n", 0.2771, 0.5, 0.2917]], "relaxed_in": "r²SCAN+rVV10", "starting_structure": "a calculated one from the Alexandria database"}, "values": {"refractive_index_at_long_wavelengths": 2.07, "electronic_permittivity": 4.28, "refractive_index_at_589_nm": 2.15, "refractive_index_at_589_nm_by_polarisation": {"nearly perpendicular to the ab plane": 2.03, "at 3° from a": 2.19, "along b": 2.23}, "birefringence_at_long_wavelengths": 0.151, "birefringence_at_589_nm": 0.197, "abbe_number": null, "onset_of_direct_absorption_at_1_per_μm_eV": 2.86, "onset_above_band_gap_eV": 0.44, "onset_of_direct_absorption_at_10_per_μm_eV": 3.86, "direct_absorption_at_589_nm_per_μm": 0, "efficiency_of_an_ideal_solar_cell_0.5_μm_thick_by_direct_absorption_percent": 6.3}, "ground_state": {"method": "r²SCAN+rVV10", "program": "dft", "energy_above_hull_meV_per_atom": 14, "magnetic_order": "ferromagnetic", "kind_of_order_is_decided_in_this_method": false}, "notes_on_the_results": {"notes": ["Every transition is moved up by 1.66 eV, which makes the least direct gap 2.48 eV, as in HSE06. The band gap in HSE06 is 2.41 eV, and without phonons nothing is absorbed between the two.", "The transition across r²SCAN+rVV10's least direct gap, at the zone-boundary point k = (0.5, 0.5, 0), is forbidden or nearly so: its Kane energy 2|p|²/m is under 0.01 eV. No transition at that point up to 3.0 eV higher has a mean Kane energy of 1 eV.", "Direct absorption that is under 1 per μm, but can still matter in a thick piece, begins at the least direct gap of 2.48 eV.", "Some polarisation reaches 1 per μm at 2.69 eV, and at 3.22 eV all of them do, a spread of 0.53 eV. The first polarisation lies along b and the last at 30° from c, 90° apart. In between, the strongest absorption falls back to 1.2 per μm, at 2.80 eV.", "Up to 9 eV, the mean ε₂, smoothed by 0.1 eV, has a peak of 1.9 at 4.5 eV.", "The mean index rises by 0.0769 from 656 to 486 nm, for an Abbe number of 15.0, which doesn't count, since the crystal absorbs at or near those wavelengths.", "Sunlight (AM1.5G) offers 7.3 mA/cm² above the band gap of 2.41 eV, of which a film 500 nm thick on a mirror, with no reflection at its front, absorbs 3.2 by direct transitions. With only the radiative loss of a perfect absorber with that gap, a film's efficiency would be 6.3%. That is as uncertain as the absorption near the edge.", "The shift exceeds the gap that it corrects, so the strength of the absorption near the edge is uncertain. Where that absorption is strong, the index is uncertain too, even at long wavelengths. In a magnet one shift for all transitions is crude, and those within an ion's own shell, which colour many such crystals, are missing. With Pu, spin–orbit coupling could lower the edge by anything from almost nothing to about 1.2 eV, and no value from this spectrum is corrected for that. If p, d or f levels of Pu form a band edge, spin–orbit coupling mixes them, which can brighten a weak or forbidden transition, though not one that parity forbids, and can shrink the spread between polarisations. r²SCAN+rVV10 misplaces the f levels of Pu, so the transitions from or to them are unreliable.", "The remaining notes are on the crystal's structure and ground state.", "The ground state's moments on plutonium are the spins alone, without the orbital moments that spin–orbit coupling brings. The real moments on plutonium, and their order, may be quite different, or they may vanish.", "The magnetic order is undecided, since the lowest states are too close to rank with confidence.", "The gap depends on the order: in r²SCAN+rVV10 and on the same k-points, another state, with opposed spins and no net moment, has a gap that is 0.26 eV wider."]}, "run_times": {"this_property": ["HSE06 single point with band energies, 2 runs (8 atoms, 45 k-points, bands at 8 k-points, spin-polarised): 4.8 to 6.8 min each on 16 vCPUs.", "PBEsol+U single point, 2 runs (8 atoms, 12 k-points, spin-polarised): 13 to 23 s each on 4 vCPUs (Intel Xeon).", "PBEsol+U search for the lowest filling of the orbitals (8 atoms, 12 k-points, spin-polarised, light settings): 36 s on 4 vCPUs (Intel Xeon).", "r²SCAN+rVV10 single point with independent-particle optics, 2 runs (8 atoms, 210 k-points, spin-polarised): 59 s (1 k-point for the optics, 38 empty bands) and 4.5 min (66 empty bands, k·p interpolation between the k-points) on 16 vCPUs (Intel Xeon).", "Together these used 4.6 vCPU-hours."]}}